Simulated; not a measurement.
{"formula": "Pb2MnI6", "space_group": "P-31m", "property": "refractive index and optical absorption", "method": {"name": "r²SCAN+U+rVV10 by independent particles, moved to HSE06's gap, without excitons, local fields, phonons or spin–orbit coupling", "program": "dft", "known_error": "We have no test on magnets, and in our tests on 54 other crystals with direct gaps over 1.2 eV, it missed the refractive index measured below the gap by 3% on average."}, "notes": ["The onsets share the error of HSE06's gap. In our tests on 44 magnetic insulators of 3d metals, HSE06 missed the measured gap, mostly an edge of absorption, by 0.7 eV on average, and was usually too wide.", "The remaining notes are on the crystal's structure and ground state.", "In our tests on five chlorides and bromides, the gap in r²SCAN with a U was up to 1.5 eV too narrow.", "With spin–orbit coupling a gap in r²SCAN+U+rVV10 is usually too narrow, so it needn't be nearer the real one than the gap without.", "r²SCAN+U+rVV10 can choose the wrong magnetic order, or give one to a crystal that really has none."], "caution": "Some of these results are doubtful; see the notes after them.", "values": {"refractive_index_at_long_wavelengths": 2.37, "electronic_permittivity": 5.62, "refractive_index_at_589_nm": 2.54, "refractive_index_at_589_nm_by_polarisation": {"across c": 2.58, "along c": 2.45}, "birefringence_at_long_wavelengths": 0.099, "birefringence_at_589_nm": 0.132, "abbe_number": 11, "onset_of_direct_absorption_at_1_per_μm_eV": 3.56, "onset_above_band_gap_eV": 0.32, "onset_of_direct_absorption_at_10_per_μm_eV": 3.76, "direct_absorption_at_589_nm_per_μm": 0, "efficiency_of_an_ideal_solar_cell_0.5_μm_thick_by_direct_absorption_percent": 1.1}, "structure": {"cell": {"a": 7.722, "c": 6.983}, "sites": [["Pb", "2c", "1/3", "2/3", 0], ["Mn", "1a", 0, 0, 0], ["I", "6k", 0.3059, 0, 0.254]], "relaxed_in": "r²SCAN+U+rVV10 (U = 1.7 eV on Mn)", "starting_structure": "a guess, made by putting other elements into another crystal's structure, and relaxing or resizing it with learned potentials"}, "ground_state": {"method": "r²SCAN+U+rVV10", "program": "dft", "energy_above_hull_meV_per_atom": 13, "magnetic_order": "antiferromagnetic", "kind_of_order_is_decided_in_this_method": false}, "notes_on_the_results": {"notes": ["Every transition is moved up by 0.37 eV, which makes the least direct gap 3.24 eV, as in HSE06. That is also its band gap.", "The transition across r²SCAN+U+rVV10's least direct gap is forbidden or nearly so: its Kane energy 2|p|²/m is under 0.01 eV. The first transition at that point whose mean Kane energy is 1 eV or more lies 0.39 eV higher.", "Direct absorption that is under 1 per μm, but can still matter in a thick piece, begins at the least direct gap of 3.24 eV.", "Some polarisation reaches 1 per μm at 3.49 eV, and at 3.58 eV all of them do, a spread of 0.09 eV. By axis, it is first reached at 3.58 eV across c and 3.49 eV along c.", "Up to 10 eV, the mean ε₂, smoothed by 0.1 eV, has peaks of 14 at 4.9 eV, 3.7 at 7.5 eV and 4.9 at 8.8 eV.", "In a magnet one shift for all transitions is crude, and those within an ion's own shell, which colour many such crystals, are missing. Local fields would lower the index and the absorption most for light polarised perpendicular to its layers. In our tests on four layered semiconductors, that index less the one within the layers was 0.2 to 0.6 too high, so a large birefringence may be half the real one, and a small one many times too small or of the wrong sign. If p, d or f levels of Pb and I form a band edge, spin–orbit coupling mixes them, which can brighten a weak or forbidden transition, though not one that parity forbids, and can shrink the spread between polarisations.", "Spin–orbit coupling, which is left out, narrows the band gap by an estimated 0.70 eV, and may move the onsets by as much. The Abbe number would be lower, with the edge so near to blue light. A solar cell's efficiency could be far from this one.", "The remaining notes are on the crystal's structure and ground state.", "The magnetic order is undecided, since the lowest states are too close to rank with confidence.", "The ground state's band edges weren't searched for again with spin–orbit coupling, so its gap with that may be too wide."]}, "run_times": {"this_property": ["HSE06 single point with band energies (18 atoms, 12 k-points, bands at 4 k-points, spin-polarised): 97 s on 32 vCPUs (Intel Xeon).", "PBEsol+U single point (18 atoms, 2×2×2 k-mesh, spin-polarised): 17 s on 4 vCPUs (Intel Xeon).", "HSE06 single point (18 atoms, 12 k-points, spin-polarised): 56 s on 16 vCPUs (Intel Xeon).", "r²SCAN+U+rVV10 single point with independent-particle optics (18 atoms, 75 k-points, 275 bands, k·p interpolation between the k-points, spin-polarised): 3.0 min on 16 vCPUs (Intel Xeon).", "r²SCAN+U+rVV10 single point with independent-particle optics (18 atoms, 75 k-points, 1 k-point for the optics, 57 empty bands, spin-polarised): 64 s on 16 vCPUs (Intel Xeon).", "Together these used 2.2 vCPU-hours."]}}